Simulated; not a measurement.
{"formula": "NbCrCo", "space_group": "Amm2", "property": "magnetic ground state among collinear orders", "method": {"name": "r²SCAN", "program": "dft", "known_error": "On metals of V to Ni other than oxides and halides in our tests, it told rightly whether a magnet has a net moment or is an antiferromagnet in 82 of 96, made strong magnets' net moments 14% too large on average, and gave moments to 13 of 22 that have no magnetic order. Its competing phases and elements may have used any of our builds. Put on one zero, their energies agreed within 0.13 meV per atom in nine of ten, but about one magnetic run in fifty ended in another state."}, "notes": ["The moments are spins alone, and a site's is that within a sphere whose radius is about 0.4 of its atom's shortest bond.", "A label such as Nb1 counts that element's sites, in the structure's order.", "Moments that are too large can reverse the polarisation's sign, as they do in iron.", "r²SCAN puts the magnetic metals Cr, Fe and Co too low in energy beside many of their compounds, so one that has been made can seem unstable, most of all where that element is among its competing phases.", "In our tests r²SCAN made most magnetic metals' net moments too large, a few by over half. A weak moment can be several times too large, and even a large one may not be real."], "caution": "Some of these results are doubtful; see the notes after them.", "structure": {"cell": {"a": 7.981, "b": 4.808, "c": 8.348}, "sites": [["Nb", "4c", 0.191, 0, 0], ["Nb", "4c", 0.3155, 0, 0.332], ["Cr", "2a", 0, 0, 0.4953], ["Cr", "2b", 0.5, 0, 0.8294], ["Cr", "4d", 0, 0.244, 0.2509], ["Co", "4c", 0.2502, 0, 0.6645], ["Co", "4e", 0.5, 0.246, 0.0797]], "relaxed_in": "r²SCAN", "starting_structure": "a calculated one, made by putting other elements into a structure from the Materials Project or the Crystallography Open Database and relaxing it with the learned potential PET-OMat"}, "values": {"magnetic_order": "ferromagnetic", "kind_of_order_is_decided_in_this_method": false, "net_moment_μB_per_formula_unit": 1.84, "magnetisation_T": 0.53, "site_moments_μB": {"Nb1": 0.03, "Nb2": -0.15, "Cr1": 0.63, "Cr2": 1.64, "Co1": 1.47, "Co2": 1.42}, "spin_polarisation_at_fermi_level_percent": -9, "list_of_orders": [{"order": "parallel spins", "energy_meV_per_magnetic_atom": 0}, {"order": "spins opposed in none of the Co1–Cr2 pairs at 2.42 Å and half of the Co1–Co1 pairs at 3.99 Å (1.6 μB on only 1/4 of the Cr)", "energy_meV_per_magnetic_atom": 4.4}, {"order": "spins opposed in all of the Cr3–Cr3 pairs at 2.35 Å, half of the Cr1–Cr3 pairs at 2.35 Å, none of the Co1–Cr2 pairs at 2.42 Å, none of the Co1–Co1 pairs at 3.99 Å and none of the Cr2–Cr3 pairs at 4.23 Å (0.5 to 1.5 μB on Cr)", "energy_meV_per_magnetic_atom": 10.8}]}, "ground_state": {"method": "r²SCAN", "program": "dft", "energy_above_hull_meV_per_atom": 121}, "notes_on_the_results": {"notes": ["By their coarse meshes of k-points, the list's energies can be several meV off.", "The polarisation is averaged over about 0.1 eV, and is negative since it favours the minority spin.", "The magnetic order is undecided, since the lowest states are too close to rank with confidence. One of them has a net moment of 0.2 μB per formula unit, and the values are for another.", "This is the lowest state found from 42 collinear starts. The list's distances and energies, per magnetic atom, are from rougher runs with fewer k-points, on the structure relaxed from parallel spins. With the two compared states relaxed and with the full k-points, the best other state (spins opposed in all of the Co1–Cr2 pairs at 2.42 Å and none of Co1–Co1 at 3.99 Å) lies 2.5 meV per magnetic atom higher. The list leaves out further states, from +10.8 up. The atoms that count as magnetic here are half of the Cr and all of the Co."]}}